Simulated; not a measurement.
{"formula": "La3PtGa5O14", "space_group": "P321", "property": "dielectric response", "method": {"name": "r²SCAN perturbation theory, at 0 K", "program": "dft"}, "notes": ["The indices and the reflectance, at normal incidence, hold well below the gap and above the vibrations, and the polarisability is by Clausius and Mossotti's relation. A single permittivity is a mean over directions, and the single index and the reflectance follow from the mean electronic permittivity. The principal indices are listed lowest first, and the birefringence is their spread.", "Tensors have x along a and y in the plane of a and b, and a Born tensor is that of the atom at its site's listed position, with a row for each direction of the field. An element's sites are numbered in the structure's order.", "The listed frequencies are harmonic, at Γ and transverse, with each degenerate set given once, and a negative one is imaginary. Stability away from Γ wasn't calculated.", "The values leave out spin–orbit coupling.", "The remaining notes are on the crystal's structure and ground state.", "In our tests on compounds of Rh, Ir, Pd, Pt or Au with oxygen or a halogen, the gap in r²SCAN was typically 30 to 50% narrower than HSE06's, which may itself be too wide.", "With spin–orbit coupling a gap in r²SCAN is usually too narrow, so it needn't be nearer the real one than the gap without."], "caution": "Some of these results are doubtful; see the notes after them.", "values": {"static_permittivity": null, "electronic_permittivity": 4.1, "ionic_permittivity": null, "refractive_index": 2.02, "principal_refractive_indices": [2.006, 2.006, 2.058], "birefringence": 0.051, "reflectance_below_the_gap": 0.115, "electronic_polarisability_Å3_per_formula_unit": 36.9, "static_permittivity_tensor": null, "electronic_permittivity_tensor": [[4.03, 0, 0], [0, 4.03, 0], [0, 0, 4.23]], "born_charges_e": [{"site": "La", "mean": 4.18, "tensor": [[4.94, 0, 0], [0, 4.04, -0.22], [0, -0.2, 3.56]]}, {"site": "Pt", "mean": 2.66, "tensor": [[2.46, 0, 0], [0, 2.46, 0], [0, 0, 3.07]]}, {"site": "Ga1", "mean": 2.69, "tensor": [[2.57, -0.06, 0], [0.06, 2.57, 0], [0, 0, 2.95]]}, {"site": "Ga2", "mean": 3.05, "tensor": [[3.23, 0, 0], [0, 2.37, 0.28], [0, -0.19, 3.56]]}, {"site": "O1", "mean": -2.25, "tensor": [[-2.22, 0.08, 0], [-0.08, -2.22, 0], [0, 0, -2.32]]}, {"site": "O2", "mean": -2.0, "tensor": [[-1.57, 0.21, 0.51], [0.25, -2.26, 0.44], [0.41, 0.41, -2.15]]}, {"site": "O3", "mean": -2.21, "tensor": [[-2.43, 0.25, 0.12], [0.18, -2.08, -0.39], [0.02, -0.34, -2.13]]}], "infrared_active_frequencies_cm-1": [-14, 81, 88, 89, 105, 109, 134, 143, 172, 179, 188, 204, 230, 237, 249, 255, 284, 296, 308, 317, 358, 461, 464, 477, 500, 503, 556, 633, 649, 655, 655, 714, 728, 748], "permittivity_that_each_adds": null, "other_optical_frequencies_cm-1": [110, 173, 210, 228, 324, 507, 560, 658, 703, 763], "highest_polar_longitudinal_frequency_cm-1": 759}, "structure": {"cell": {"a": 8.234, "c": 5.187}, "sites": [["La", "3e", 0.422, 0, 0], ["Pt", "1a", 0, 0, 0], ["Ga", "2d", "1/3", "2/3", 0.4696], ["Ga", "3f", 0.7567, 0, 0.5], ["O", "2d", "1/3", "2/3", 0.8179], ["O", "6g", 0.0833, 0.2217, 0.7605], ["O", "6g", 0.1472, 0.6893, 0.3044]], "relaxed_in": "r²SCAN", "starting_structure": "a guess, made by putting other elements into another crystal's structure, and relaxing or resizing it with learned potentials"}, "ground_state": {"method": "r²SCAN", "program": "dft", "energy_above_hull_meV_per_atom": 0, "magnetic_order": "none"}, "notes_on_the_results": {"notes": ["The static permittivity is too unsure to count as a result. A polar vibration, at 14i cm⁻¹, is too near zero to tell whether the crystal would distort, since for such a vibration a real frequency under 27 cm⁻¹ can't be told from an imaginary one. From the electrons and the real vibrations alone, the static permittivity would be 21.2 in the plane of a and b and 9.46 along c, with a mean of 17.3. That leaves out a polar vibration that came out imaginary or at zero, so a real crystal's value may be far higher for a field along that vibration's dipole.", "The lowest optical vibration's kinetic energy is 64% O and 27% La, and the highest one's 95% O.", "By site, the lowest vibration's kinetic energy is 58% O3 and 27% La."], "on_the_method": {"known_error": "In our tests against measurements, in r²SCAN, electronic permittivities under 5, in transition metals' compounds, were typically 10% off (4 crystals)."}}, "run_times": {"this_property": ["r²SCAN DFPT Γ-point phonons, permittivity and Born charges with their ground state (23 atoms, 72 k-points, further k-points of its own for the field's response): 89 s on 16 vCPUs (AMD EPYC)."]}}